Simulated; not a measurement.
{"formula": "Y6NiAs2", "space_group": "P-62m", "property": "electric field gradients and quadrupole couplings", "method": {"name": "r²SCAN", "program": "our DFT code", "known_error": "In our tests on 74 crystals, none a known magnet or with a U, 83 quadrupole couplings lay typically 10% from the measured ones, but small ones can be far off, and in four salts with nearly degenerate d orbitals Fe's Mössbauer splittings were mostly 1.6 to 3 times too large."}, "notes": ["The gradients are for atoms at rest. Vzz is the tensor's principal value of largest size. A coupling is the size of eQVzz/h, for the isotope's tabulated quadrupole moment Q (Stone, IAEA, INDC(NDS)-0833, 2021). A site's number counts its element's sites in the structure's order.", "The gradient at Ni is less sure than the known error says. In our repeats of gradients over 0.3 × 10²¹ V/m² that passed our other checks, our DFT code's and VASP's sizes differed by over a quarter at 17 of 48 sites of Ni and 12 of 44 of Ir, against 4% of all others.", "The gradients are those of the magnetic state, whose order, uneven filling of the orbitals or slight distortion can give a site a gradient or an asymmetry that the structure's symmetry forbids. Where it makes a site's atoms differ, the largest is given. An NQR line leaves out the hyperfine field of that order, which would split it.", "The remaining notes are on the crystal's structure and ground state.", "r²SCAN can give a metal moments that are too large, or that the real one lacks, and can choose the wrong order."], "caution": "Some of these results are doubtful; see the notes after them.", "structure": {"cell": {"a": 7.988, "c": 4.028}, "sites": [["Y", "3f", 0.4123, 0, 0], ["Y", "3g", 0.7552, 0, 0.5], ["Ni", "1a", 0, 0, 0], ["As", "2d", "1/3", "2/3", 0.5]], "relaxed_in": "r²SCAN", "starting_structure": "a calculated one from the Alexandria database"}, "values": {"sites": {"Y1": {"Vzz_1e21_V_per_m2": -2.52, "asymmetry": 0.22}, "Y2": {"Vzz_1e21_V_per_m2": -3.5, "asymmetry": 0.15}, "Ni": {"Vzz_1e21_V_per_m2": 6.6, "asymmetry": 0.0, "isotope": "61Ni", "quadrupole_coupling_size_MHz": 25.9, "highest_NQR_line_MHz": 12.9}, "As": {"Vzz_1e21_V_per_m2": -2.23, "asymmetry": 0.0, "Vzz_axis": "along c", "isotope": "75As", "quadrupole_coupling_size_MHz": 16.8, "highest_NQR_line_MHz": 8.4}}}, "ground_state": {"method": "r²SCAN", "program": "our DFT code", "energy_above_hull_meV_per_atom": 88, "magnetic_order": "ferromagnetic"}, "notes_on_the_results": {"notes": ["By Löwdin's projections, As's p orbital along the axis of Vzz holds 1.36 electrons, and the two across it 1.33 each on average. These counts move charge from anions to cations, so they compare only between sites with like neighbours, and to about 0.03 electron. In our tests an imbalance of under 0.2 electron followed the gradient poorly.", "At Y1, Y2 and Ni, a coarser mesh of k-points may change the gradient by up to a quarter, or by 0.04 × 10²¹ V/m² where it is small."]}, "run_times": {"this_property": ["Our DFT code, r²SCAN single point with electric field gradients, 2 runs (9 atoms, spin-polarised): 50 s (1,024 k-points) and 89 s (2,420 k-points) on 16 vCPUs (AMD EPYC).", "Our DFT code, r²SCAN single point (9 atoms, 588 k-points, spin-polarised): 33 s on 16 vCPUs (AMD EPYC).", "Together these used 46 vCPU-minutes."]}}